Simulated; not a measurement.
{"material": "amorphous In₄₇Sn₃₀Zr₂₃ oxide", "nominal_atomic_percent": {"In": 17.0, "O": 63.83, "Sn": 10.85, "Zr": 8.32}, "how_its_cells_were_made": "The learned potential PET-MAD-S 1.6 cooled 6 melts of about 100 atoms (starting temperature 3500 to 4300 K) at 77 to 260 K/ps, with its pressure corrected to DFT's, to 45% of their starting temperature, and then to 300 K in a few ps. VASP, in r²SCAN+rVV10 without spin, then relaxed each glass's atoms and volume at 0 K. Springs kept the hot anions from pairing. So fast a quench leaves more disorder than a real glass has, and the composition may really crystallise or unmix.", "cell": "Number 4 of 6. One cell's values scatter about the glass's.", "atoms_in_the_cell": {"In": 18, "O": 65, "Sn": 11, "Zr": 8}, "structure": {"method": "A learned potential's quench, last relaxed in r²SCAN+rVV10 by our DFT code.", "cubic_cell_side_angstrom": 10.938, "positions_angstrom": {"In": [[8.1, 0.25, 6.34], [4.61, 2.55, 1.36], [0.17, 0.88, 0.28], [2.92, 2.53, 9.14], [0.63, 2.85, 6.91], [1.28, 3.67, 1.03], [7.98, 0.79, 1.13], [3.2, 8.32, 3.9], [7.33, 8.77, 4.11], [3.05, 5.41, 7.25], [5.66, 4.38, 9.65], [5.4, 8.15, 6.42], [8.17, 4.42, 6.21], [10.57, 6.8, 0.9], [5.68, 0.42, 9.29], [8.65, 4.05, 0.84], [9.28, 6.13, 3.84], [0.57, 10.83, 5.24]], "O": [[10.09, 8.77, 6.02], [1.23, 5.58, 0.08], [9.23, 8.27, 3.34], [10.23, 7.3, 9.85], [8.5, 7.44, 0.72], [9.62, 3.39, 7.33], [4.89, 6.29, 1.98], [1.19, 10.87, 1.87], [10.08, 0.33, 3.72], [8.1, 6.48, 5.69], [9.94, 5.2, 2.0], [4.8, 2.06, 5.03], [7.5, 7.65, 8.68], [4.66, 6.77, 7.7], [4.27, 5.88, 10.05], [5.9, 3.43, 2.82], [8.25, 2.12, 2.75], [9.65, 4.27, 9.87], [4.27, 3.84, 7.95], [6.91, 5.08, 0.21], [5.93, 0.76, 1.95], [1.75, 1.2, 7.86], [2.32, 6.65, 2.64], [3.69, 9.32, 2.14], [1.67, 6.79, 7.98], [3.33, 4.13, 0.97], [6.6, 8.72, 2.21], [1.85, 2.07, 10.81], [7.31, 9.09, 6.28], [2.06, 4.1, 5.85], [4.58, 1.25, 7.67], [2.68, 6.83, 5.43], [1.14, 9.06, 4.25], [2.9, 7.89, 10.77], [7.02, 3.72, 8.14], [3.98, 9.39, 5.56], [1.17, 3.73, 3.15], [0.68, 8.42, 1.44], [6.96, 10.38, 10.68], [10.2, 6.41, 7.33], [4.08, 10.4, 10.68], [9.44, 9.48, 8.56], [10.4, 2.56, 1.39], [7.35, 5.89, 2.97], [7.44, 1.01, 8.2], [7.14, 10.88, 4.44], [4.91, 2.37, 10.21], [1.47, 9.61, 7.13], [9.33, 4.02, 4.5], [10.16, 0.57, 6.71], [5.5, 7.4, 4.47], [1.5, 4.07, 8.5], [0.22, 6.3, 4.73], [3.69, 4.47, 3.95], [3.21, 1.75, 2.6], [0.64, 2.07, 4.94], [7.8, 2.39, 10.76], [10.16, 1.27, 9.39], [2.6, 0.63, 5.28], [6.06, 4.55, 5.67], [1.12, 10.24, 10.04], [4.76, 9.53, 8.16], [7.36, 2.25, 5.73], [5.86, 8.08, 10.79], [9.5, 10.33, 0.93]], "Sn": [[6.69, 6.8, 1.28], [8.68, 2.58, 8.94], [2.24, 9.61, 0.68], [1.88, 5.38, 4.15], [0.13, 10.67, 8.35], [3.19, 6.1, 0.87], [10.61, 9.62, 2.66], [6.52, 1.78, 3.84], [5.39, 9.85, 1.17], [5.6, 2.83, 6.74], [8.73, 7.82, 7.11]], "Zr": [[10.2, 2.55, 3.49], [3.29, 10.71, 6.9], [8.4, 8.7, 10.11], [5.53, 5.31, 3.85], [0.11, 5.66, 9.01], [4.43, 7.88, 9.41], [2.8, 2.44, 4.29], [0.79, 7.63, 6.26]]}}, "density": {"method": "The volume that VASP's r²SCAN+rVV10 gave after the learned potential's quench.", "known_error": "It was 4% from the measured density (root mean square) in 45 oxide glasses and dense films.", "g_per_cm3": 6.52}, "thermal_conductivity": {"method": "Calculated by the harmonic theory of Allen and Feldman, in r²SCAN+rVV10 without spin, by our plane-wave PAW DFT code. That relaxed the cell's atoms again at its volume, to 0.003 eV/Å, and found its force constants by perturbation theory, at 500 eV and Γ. They were interpolated to 4×4×4 wavevectors, with the long-ranged forces of the Born charges. A mode's diffusivity sums its couplings to the others by the heat flux, and we gave that sum's delta function a Gaussian's standard deviation of 1 meV, which is four spacings of the lower half of the modes. The modes have Bose–Einstein statistics, and the structure is frozen at every temperature. Anharmonicity, the long free paths of sound waves, any electrons' heat and a film's interfaces are left out.", "known_error": "It usually reads low, and it failed its check on films. For about 55 bulk oxide glasses at room temperature, it gave a median 0.8 of the measured value, and 0.65 to 1.1 for eight in ten. About a quarter of those were measured as diffusivities, which we multiplied by our own heat capacities. For 19 oxide and nitride films the median was 0.8 too, but that range was 0.5 to 1.6, and it predicted the changes between one laboratory's films no better than assuming none. In–Zn and In–Ga–Zn oxides read 0.45 to 0.75, and no oxide of Hf or Zr could be checked. Other temperatures are nearly unchecked, and the cold values can be much lower still, as Si₃N₄'s was at 100 K.", "at_300_k_w_per_m_k": 0.86, "along_x_y_and_z_at_300_k_w_per_m_k": [0.863, 0.825, 0.892], "by_temperature_w_per_m_k": {"100 K": 0.455, "150 K": 0.614, "200 K": 0.726, "250 K": 0.805, "300 K": 0.86, "400 K": 0.927, "500 K": 0.964, "600 K": 0.985}}, "dielectric_response": {"method": "Perturbation theory in r²SCAN+rVV10 by our DFT code, on a shifted 2×2×2 mesh, with the ions' part from the harmonic modes at Γ. One soft mode can dominate that part in a cell.", "known_error": "These weren't themselves checked against measurements. In 356 oxide cells both constants were a median 2% above those of a method in VASP, whose static constant erred by about 25% against measured oxides. That one was 1.6 to 1.8 times too high for five of nine films with much La or Zr, and only 0.4 to 0.6 of the four highest measured constants, those of Nb₂O₅, SrTa₂O₆, LaLuO₃ and a bismuth borate.", "electronic_dielectric_constant": 4.38, "static_dielectric_constant": 17.3, "mean_born_charges_e": {"In": 3.36, "O": -2.25, "Sn": 4.15, "Zr": 5.01}}, "notes_on_the_results": {"remarks": ["1 of the 6 melts showed Bragg peaks at first, and ended amorphous only when cooled again, faster."]}, "run_times": ["r²SCAN+rVV10 relaxation, perturbation theory with a field and Allen–Feldman sums in our DFT code (102 atoms): 663 s on 16 vCPUs (AMD EPYC)."]}